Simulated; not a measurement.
{"formula": "MgCu2", "space_group": "Fd-3m", "property": "sound speeds, the Debye temperature, and rough estimates of the thermal conductivity", "method": {"name": "Christoffel's equation for sound, starting from the crystal as relaxed in r²SCAN", "program": "dft", "run_in": "r²SCAN", "by_quantity": ["Debye temperature, longitudinal speed of sound, transverse speed of sound: r²SCAN, from the elastic constants"], "in_general": "The elastic constants, from strained cells in the ground state's own method, give the speeds and the Debye temperature. Cahill's model gives the conductivity of a glass, and Slack's formula a rough one for the crystal, with no scattering calculated and the anharmonicity guessed from Poisson's ratio. In our test on 51 measured crystals, with r²SCAN's elastic constants, Slack's was typically off by a factor of 2.6, either way. The ground state's own program gives the stresses. Our own scripts fit the elastic constants to them, and apply the published formulas.", "as_run": ["The strained cells have a Gaussian smearing of 0.1 eV, on a k-mesh whose supercell is about 100 Å across."]}, "structure": {"origin_choice": 2, "cell": {"a": 6.957}, "sites": [["Mg", "8a", 0.125, 0.125, 0.125], ["Cu", "16d", 0.5, 0.5, 0.5]], "relaxed_in": "r²SCAN", "starting_structure": "a measured one from the Crystallography Open Database"}, "values": {"longitudinal_sound_speed_of_a_polycrystal_in_km/s": 5.15, "shear_sound_speed_of_a_polycrystal_in_km/s": 2.62, "Debye_mean_of_the_sound_speeds_in_km/s": 2.93, "highest_sound_speed_in_any_direction_in_km/s": 5.31, "lowest_sound_speed_in_any_direction_in_km/s": 2.31, "acoustic_impedance_of_a_polycrystal_in_MRayl": 30.8, "Debye_temperature_from_the_elastic_constants_in_K": 362, "least_lattice_thermal_conductivity_at_300_K_by_Cahill's_model_in_W/(m_K)": 0.89, "lattice_thermal_conductivity_at_300_K_by_Slack's_formula_in_W/(m_K)": null}, "notes_on_the_results": {"notes": ["Sound, from the elastic constants by the DFT code's r²SCAN: in a polycrystal 5.15 km/s lengthwise and 2.62 in shear, from a bulk modulus of 104 GPa, a shear modulus of 41.0 GPa and a density of 5.97 g/cm³. Its acoustic impedance is 30.8 MRayl.", "The three waves' speeds in km/s are 4.95, 2.85 and 2.85 along a. Over all directions they range from 2.31 to 5.31.", "Debye temperature: 362 K, from a mean speed of 2.93 km/s, which is over the single crystal's directions and weights the slowest waves most.", "Cahill's model gives 0.89 W/(m K) at 300 K for the conductivity that its lattice would have as a glass, which is roughly the least that it could have.", "In r²SCAN it is a metal, whose electrons carry and scatter heat, so Slack's estimate is left out.", "The strained cells have a Gaussian smearing of 0.1 eV, on a k-mesh whose supercell is about 100 Å across. A Gaussian smearing of 0.1 eV, as here, can hide a softness that comes from flat bands at the Fermi level, and this calculation tests neither that width nor its k-mesh."]}, "run_times": {"this_calculation": ["r²SCAN relaxation in a fixed cell for the elastic constants, 2 runs (6 atoms, 21×21×21 k-mesh): 84 s (2 steps) and 5.2 min (3 steps) on 16 vCPUs (Intel Xeon)."]}}